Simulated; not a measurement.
{"material": "amorphous Fe₇₁B₂₃C₆", "nominal_atomic_percent": {"B": 23.0, "C": 6.0, "Fe": 71.0}, "how_its_cells_were_made": "The learned potential PET-OMat-S 1.0 cooled 4 melts of about 100 atoms (starting temperature 2300 to 2500 K) at 63 to 68 K/ps, with its pressure corrected to DFT's, to 45% of their starting temperature, and then to 300 K in a few ps. VASP, in r²SCAN at one k-point, with collinear spin from a ferromagnetic start, then relaxed each glass's atoms and volume at 0 K. So fast a quench leaves more disorder than a real glass has, and the composition may really crystallise or unmix.", "cell": "Number 1 of 4. One cell's values scatter about the glass's.", "atoms_in_the_cell": {"B": 22, "C": 6, "Fe": 69}, "structure": {"method": "A learned potential's quench, relaxed in r²SCAN by VASP.", "cubic_cell_side_angstrom": 9.868, "positions_angstrom": {"B": [[3.53, 0.77, 1.29], [3.71, 2.3, 0.17], [0.98, 9.84, 9.23], [4.22, 4.97, 1.72], [3.54, 1.87, 4.19], [5.1, 9.13, 5.27], [7.59, 2.93, 3.94], [0.7, 1.88, 4.08], [0.0, 6.62, 3.47], [0.62, 9.27, 2.58], [3.32, 9.02, 2.51], [7.71, 7.04, 8.48], [7.07, 4.9, 1.13], [4.76, 9.4, 8.79], [5.27, 2.48, 4.07], [7.76, 4.66, 4.63], [3.12, 2.64, 6.97], [9.28, 4.97, 5.68], [4.16, 6.91, 7.57], [8.95, 1.98, 0.99], [7.53, 0.98, 0.65], [6.77, 3.86, 7.68]], "C": [[6.8, 7.46, 2.92], [8.4, 9.7, 4.65], [2.35, 9.69, 6.4], [9.17, 1.49, 7.24], [0.97, 4.45, 8.15], [9.79, 8.06, 6.9]], "Fe": [[0.28, 7.31, 1.45], [4.75, 7.85, 3.35], [3.79, 3.94, 5.39], [4.63, 1.51, 5.9], [7.23, 1.85, 7.39], [2.8, 3.68, 8.65], [8.77, 8.36, 3.18], [2.11, 0.84, 2.95], [1.8, 7.76, 3.48], [4.57, 8.77, 0.87], [2.55, 4.07, 1.11], [2.07, 1.57, 5.59], [0.25, 3.57, 9.83], [9.0, 7.18, 5.35], [8.05, 5.92, 2.83], [6.58, 2.04, 2.24], [9.08, 1.11, 9.01], [7.22, 9.26, 9.09], [5.57, 7.53, 8.94], [3.19, 9.44, 4.68], [3.14, 0.88, 8.31], [6.27, 7.47, 6.7], [5.94, 4.26, 3.05], [6.36, 3.46, 5.65], [9.55, 3.72, 4.14], [6.83, 8.54, 4.56], [9.28, 9.62, 1.0], [8.77, 1.14, 3.04], [1.39, 5.76, 4.83], [8.94, 3.65, 7.53], [8.4, 3.7, 2.03], [5.02, 2.73, 8.1], [3.49, 5.48, 3.48], [5.05, 5.12, 7.13], [2.1, 3.44, 3.77], [3.9, 8.8, 6.97], [0.68, 2.61, 2.15], [3.87, 6.89, 5.42], [3.0, 6.85, 1.56], [1.28, 3.91, 6.23], [2.52, 5.72, 7.26], [1.09, 2.24, 7.85], [1.73, 1.64, 0.36], [4.03, 2.7, 2.32], [1.43, 5.86, 9.59], [5.92, 9.86, 7.16], [5.25, 3.79, 0.48], [2.78, 7.93, 8.96], [0.03, 6.09, 7.34], [5.45, 1.07, 0.2], [1.97, 9.15, 0.98], [7.64, 7.42, 0.83], [6.75, 1.04, 4.81], [6.11, 6.08, 4.55], [0.71, 9.84, 7.23], [4.88, 0.5, 3.21], [6.73, 9.33, 1.98], [8.31, 9.43, 6.63], [4.03, 5.76, 9.48], [1.68, 7.79, 6.2], [7.46, 3.05, 9.64], [5.66, 6.36, 1.63], [0.54, 9.61, 4.68], [7.58, 5.5, 6.72], [9.04, 1.71, 5.42], [9.63, 8.08, 8.9], [6.6, 5.37, 9.05], [8.84, 5.57, 0.06], [0.76, 5.15, 2.25]]}}, "density": {"method": "The volume that VASP's r²SCAN gave after the learned potential's quench.", "known_error": "Against 31 measured amorphous metals it was 3% high on average, and its root-mean-square error in a change was 9%.", "g_per_cm3": 7.2}}